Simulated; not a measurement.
{"property": "binding energies and charge levels of a defect pair", "host": "zinc-blende GaP", "formula": "GaP", "space_group": "F-43m", "defect": "Mg on a site of Ga next to Zn on a site of Ga", "symbol": "Mg_Ga–Zn_Ga", "method": "The defects' values and the gaps are calculated by DFT, and not measured. The main ones are the hybrid HSE06's, with r²SCAN's beside them where those were obtained. The program is the DFT code, a plane-wave PAW code, at 420 eV, with one mean-value k-point in each supercell. In every functional the cell is held at r²SCAN's lattice, and the host's sites and the distances between them are r²SCAN's. At each charge r²SCAN relaxed many starts in the small cell (sites, bonds made or broken, spins and random moves), and the best of those in the main cell. HSE06 then relaxed the best few at the charges that might be stable, with further starts where a carrier might settle on one atom. In the main cell the lowest states' energies add r²SCAN's change from that k-point to a 2×2×2 mesh. Charged cells have Kumagai and Oba's correction (Phys. Rev. B 89, 195205), by our own code, with the static permittivity. Band edges are the perfect crystal's in the same functional, a hybrid's from a coarse mesh plus r²SCAN's change to a fine one, and they aren't shifted to the measured gap. As a check of the size, r²SCAN's lowest structures were relaxed again in the large cell. There is no spin–orbit coupling, dispersion term or vibrational energy. Each run's spin is collinear and fixed. Open shells with no net spin were tried only on dangling bonds in a covalent crystal, or where some moments had turned over by themselves. Holes on separate anions were mostly tried only with parallel spins, so their net spin is undecided.", "known_error": "Against 60 measured levels of pairs, most of them in Si and none a deep one in an oxide, this method's HSE06 missed by 0.09 eV on average and by at most 0.42, so close levels or spins may be in the wrong order, and 14 of the 60 came out metastable or at or beyond a band's edge. Against 18 measured binding energies HSE06 missed by 0.21 eV on average and by at most 0.74, nearly always binding too strongly. Other functionals' values weren't checked against measurements. Levels in wide-gap oxides and nitrides are probably less sure, since they move with the share of exact exchange. The large cell moved about 95% of r²SCAN's levels and bindings by 0.09 eV or less, though it tends to move a layered host's further. Searching 61 defects again, with three times the random moves, found a lower state in HSE06 for 5 of them, by 0.2 to 0.5 eV, and at 7 of 183 stable charges.", "definitions": "The two parts are nearest neighbours of their kinds of site, and an interstitial lies beside its partner or on an atom beside it. A binding energy is the separate parts' energy less the pair's, so it's positive where they attract. At a fixed charge the parts share it in the cheapest way that their counted states allow, which may leave a hole (h⁺) or an electron (e⁻) to the crystal. At a given Fermi level each has its own stable charge, and electrons come and go at that level. A neutral defect is the lowest of its neutral state and its charged ones with their carriers given to the crystal, at the band's edge or self-trapped. Each charge has the lowest sites, shape and spin that were found for it, so a level may join states on unlike sites. Levels are thermodynamic. Stable charges, structures and unlabelled values are HSE06's. A level at or just beyond an edge is of a localised state, and may lie inside the real gap, above all where HSE06's is too narrow. Another functional's values are for the same charges, from its own valence band, and may lie outside its own gap. They're left out where no such state was obtained in it, or its lowest isn't counted. A state isn't counted if a carrier has over 30% of its weight spread on the far half of the atoms, so shallow, hydrogen-like levels are missing, and such a donor or acceptor shows as charged across the gap. Nor is one in which the host breaks down at an extreme charge, by joining its anions with more holes than the parts bring or by further atoms leaving their sites, though most that have a milder charge's shape do count, as do most pairs with v_O at +2. Such states weren't searched in full. A state's energy is its cell's less the perfect cell's, with its electrons exchanged at the valence band's top and no reservoir for its atoms. Its nearest atoms are in Å from its middle. An atom's moment is the spin in its share of the cell, which can be a neighbour's dangling bond's. A small v is a vacancy.", "notes_with_values_in_HSE06_unless_they_name_another_method": ["Some of these results are doubtful; see the notes after them."], "band_gap_eV": {"HSE06": 2.24, "r2SCAN": 1.84}, "binding_energies": {"at_fixed_charge": [{"reaction": "Mg_Ga(-1) + Zn_Ga(-1) + h⁺ → Mg_Ga–Zn_Ga(-1)", "binding_eV": {"HSE06": 0.04}}, {"reaction": "Mg_Ga(-1) + Zn_Ga(-1) → Mg_Ga–Zn_Ga(-2)", "binding_eV": {"HSE06": -0.35, "r2SCAN": -0.34, "r2SCAN_in_the_large_cell": -0.34}}], "by_fermi_level_in_HSE06": [{"fermi_level": "the valence band's top", "reaction": "Mg_Ga(-1) + Zn_Ga(-1) → Mg_Ga–Zn_Ga(-1) + e⁻", "binding_eV": {"HSE06": 0.04}}, {"fermi_level": "mid-gap", "reaction": "Mg_Ga(-1) + Zn_Ga(-1) → Mg_Ga–Zn_Ga(-2)", "binding_eV": {"HSE06": -0.35}}, {"fermi_level": "the conduction band's bottom", "reaction": "Mg_Ga(-1) + Zn_Ga(-1) → Mg_Ga–Zn_Ga(-2)", "binding_eV": {"HSE06": -0.35}}], "between_neutral_defects_in_HSE06": {"binding_eV": {"HSE06": 0.04}, "with_their_carriers_in_the_crystal": ["Mg_Ga–Zn_Ga(-1)", "Mg_Ga(-1)", "Zn_Ga(-1)"]}, "further_apart_in_r2SCAN": {"charge": -2, "about": "Some pairings beyond nearest neighbours, on the nearest pair's kinds of site, each relaxed once at its spin, with no search. A negative energy means that it's bound more strongly.", "pairings": [{"sites_apart_Å": 5.45, "energy_above_the_nearest_pair_eV": {"r2SCAN": -0.12}}]}}, "stable_charges_in_HSE06": [-1, -2], "charge_transition_levels": [{"transition": "(-1/-2)", "above_valence_band_eV": {"HSE06": 0.39, "r2SCAN": 0.3, "r2SCAN_in_the_large_cell": 0.31}, "below_conduction_band_in_HSE06_eV": 1.85}], "parts_alone": {"Mg_Ga": {"stable_charges_in_HSE06": [-1], "charge_transition_levels": []}, "Zn_Ga": {"stable_charges_in_HSE06": [-1], "charge_transition_levels": []}}, "states": [{"method": "HSE06, with r²SCAN's change to the finer mesh in its energy", "charge": -1, "stable_for_fermi_levels_eV": [0.0, 0.39], "net_spin_μB": 1, "structure": "One Mg lies on a 4-fold site of Ga, with 4 P at 2.45 to 2.52 Å. One Zn lies on a 4-fold site of Ga, with 4 P at 2.34 to 2.40 Å. Those two atoms are 3.78 Å apart. Its largest moments, in μB, are 0.29 on P and 0.13 on P.", "energy_eV": {"HSE06": 2326.611}, "of_which_Kumagai_Oba_correction_eV": 0.138, "nearest_atoms": ["Mg 1.34 -0.03 -1.34", "Zn -1.34 0.03 1.34", "P 0.04 1.34 2.71", "P -2.71 1.34 -0.04", "P -0.09 -1.54 0.09", "P -2.69 -1.43 2.69", "P -0.05 1.38 -2.79", "P 2.79 1.38 0.05", "P 2.77 -1.46 -2.77"]}, {"method": "HSE06, with r²SCAN's change to the finer mesh in its energy", "charge": -2, "stable_for_fermi_levels_eV": [0.39, 2.24], "net_spin_μB": 0, "structure": "One Mg lies on a 4-fold site of Ga, with 4 P at 2.43 to 2.47 Å. One Zn lies on a 4-fold site of Ga, with 4 P at 2.33 to 2.37 Å. Those two atoms are 3.84 Å apart.", "energy_eV": {"HSE06": 2326.999}, "of_which_Kumagai_Oba_correction_eV": 0.464, "nearest_atoms": ["Mg -1.36 0.00 -1.36", "Zn 1.36 0.00 1.36", "P 0.05 1.41 0.05", "P 2.73 1.35 2.73", "P 2.70 -1.38 -0.02", "P -0.02 -1.38 2.70", "P 0.05 -1.44 -2.79", "P -2.79 -1.44 0.05", "P -2.79 1.40 -2.79"]}], "search": {"charges_tried": [-4, -3, -2, -1, 0, 1, 2], "r2SCAN_relaxations_in_the_small_cell": 322, "r2SCAN_relaxations_in_the_main_cell": 12, "HSE06_relaxations": 3}, "host_crystal": {"lattice": "relaxed in r²SCAN", "primitive_cell_Å": ["2.7255 -2.7255 0.0000", "-2.7255 0.0000 -2.7255", "2.7255 2.7255 0.0000"], "atoms_Å": ["Ga 0.0000 0.0000 0.0000", "P 1.3628 -1.3628 -1.3627"], "static_permittivity_in_r2SCAN_xx_yy_zz": [11.4, 11.4, 11.4], "supercells": {"small": {"atoms": 64, "nearest_image_Å": 10.9}, "main": {"atoms": 216, "nearest_image_Å": 16.4, "matrix": [[-3, -6, -3], [-3, 0, 3], [-3, 0, -3]], "k_point": [0.23, -0.23, -0.25]}, "large": {"atoms": 512, "nearest_image_Å": 21.8}}}, "notes_on_the_results": {"notes_with_values_in_HSE06_unless_they_name_another_method": ["Mg_Ga–Zn_Ga(0) has a state whose carrier is too diffuse for this cell (31% of it is on the far half of the atoms), which isn't counted. As the cell gives it, it would be stable by up to 0.13 eV, so a level near that band may be missing."]}, "run_times": ["search of many r²SCAN relaxations, four at a time, in the small cell, 11 runs (64 atoms): 570 to 2,375 s each on 16 vCPUs (AMD EPYC).", "r²SCAN relaxation, in the main cell, 14 runs: 4 to 20 s each on one H100.", "HSE06 band edges, in the primitive cell (2 atoms): 6 s on 32 vCPUs (AMD EPYC).", "r²SCAN band edges, in the primitive cell, 2 runs (2 atoms): 5 to 24 s each on 32 vCPUs (AMD EPYC).", "HSE06 relaxation, in the main cell, 4 runs: 10 to 27 s each on one H100.", "r²SCAN single point, in the main cell on 2×2×2 k-points, 8 runs: 7 to 13 s each on one H100.", "r²SCAN single point, in the main cell, 3 runs: 4 to 6 s each on one H100.", "r²SCAN relaxation, in the large cell, 4 runs: 11 to 28 s each on one H100."]}